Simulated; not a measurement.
{"series": "A molecule breaks one of a surface atom's bonds (the etchant: H₂O; the surface: Ge(110), with one H on each top Ge atom; the site: 1; the bond: to *Ge (a back bond); the atom's end groups: (OH)₂; the atom's bonds to the solid: 2; the earlier steps: 1 × H₂O)", "what_changes": "the proton's relay", "about": "These values are gathered from the members' own records, and the series may have further members that aren't given here. A pair of members is compared in the methods that have both. The methods disagree on it if two put it in opposite orders, each by more than any stated margin, and it's otherwise too close to tell if one is within that margin. Signs are counted likewise. A percentage is null where the mean size is within the margin. Agreement between methods doesn't show that they're right.", "quantities": [{"quantity": "the barrier from the lowest earlier minimum on the surface to the saddle, in eV", "methods_and_checks": ["Plane-wave PAW DFT on slabs in VASP 6.6.1, with no zero-point terms. A learned potential proposed the structures, r²SCAN+rVV10 converged them, and any other method is a single point on those. Where 17 saddles from the same search were set against experiments, mostly for small molecules on silicon and metals, r²SCAN+rVV10's energy from the gas was off by 0.38 eV on average (70% of their mean size), and too low in 16. Against seven measured activation energies of eliminations from silanes, halodisilanes and germanes in the gas, r²SCAN+rVV10 with zero-point terms was off by 0.18 eV on average (8%), and missed our mark on the changes between like reactions (0.28 eV off, or about 100% of their mean size). On those molecules ωB97M-V (7%) and CCSD(T) (5%) met our marks. The highest step of one atom's removal didn't predict the measured activation energies of eight whole etches of Si and SiO₂, and missed our mark. Three of those, all by halogens or their atoms, had a stage for which no path to a stable product was found, and the other five were off by 0.8 eV on average (about 80%). These checks, and any counts of repeated searches, are from calculations in our DFT code, another code. The quickest 26 of 28 steps that were searched afresh in both codes had the same sort of outcome, though in one a search found only a part of the path. Their r²SCAN+rVV10 barriers and other energies differed by a mean 0.018 eV (under 2%), and by at most 0.05 eV but for two reaction energies (0.13 and 0.28 eV), whose searches probably found different products. The other 2 weren't compared. RPBE has no dispersion term, so can put a state that dispersion binds, as it does a large adsorbed molecule, far too high. The methods' agreement is therefore also counted without it. A value “on a cluster” is a hybrid's on the slab, corrected to the named method on a cluster that is cut from it, and so isn't independent of that hybrid's."], "members": [{"member": "H₂O", "note": "Earlier steps pressed their atoms into a tight place, and the value includes the relief of any strain there.", "r²SCAN+rVV10": 1.05, "HSE06-D3(BJ)": 1.17, "rev-vdW-DF2": 0.98, "RPBE": 0.82, "ωB97M-V on a cluster": 1.23}, {"member": "none", "note": "Earlier steps pressed their atoms into a tight place, and the value includes the relief of any strain there.", "r²SCAN+rVV10": 1.07, "HSE06-D3(BJ)": 1.16, "rev-vdW-DF2": 0.93, "RPBE": 0.92, "ωB97M-V on a cluster": 1.25}], "agreement": {"margin": 0.03, "all methods but RPBE and ωB97M-V on a cluster": {"on_each_member's_sign": {"agree": 2, "disagree": 0}, "on_each_pair's_order": {"agree": 0, "disagree": 0, "too_close_to_tell": 1}}, "all methods": {"on_each_member's_sign": {"agree": 2, "disagree": 0}, "on_each_pair's_order": {"agree": 0, "disagree": 1}}, "HSE06-D3(BJ) against r²SCAN+rVV10": {"on_each_member's_sign": {"agree": 2, "disagree": 0}, "on_each_pair's_order": {"agree": 0, "disagree": 0, "too_close_to_tell": 1}, "mean_difference": 0.105, "mean_absolute_difference_as_percent_of_the_mean_size": 9.9, "mean_absolute_difference_in_changes_between_members_as_percent_of_their_mean_size": null}, "rev-vdW-DF2 against r²SCAN+rVV10": {"on_each_member's_sign": {"agree": 2, "disagree": 0}, "on_each_pair's_order": {"agree": 0, "disagree": 0, "too_close_to_tell": 1}, "mean_difference": -0.105, "mean_absolute_difference_as_percent_of_the_mean_size": 9.9, "mean_absolute_difference_in_changes_between_members_as_percent_of_their_mean_size": null}, "RPBE against r²SCAN+rVV10": {"on_each_member's_sign": {"agree": 2, "disagree": 0}, "on_each_pair's_order": {"agree": 0, "disagree": 0, "too_close_to_tell": 1}, "mean_difference": -0.19, "mean_absolute_difference_as_percent_of_the_mean_size": 17.9, "mean_absolute_difference_in_changes_between_members_as_percent_of_their_mean_size": null}, "ωB97M-V on a cluster against r²SCAN+rVV10": {"on_each_member's_sign": {"agree": 2, "disagree": 0}, "on_each_pair's_order": {"agree": 0, "disagree": 0, "too_close_to_tell": 1}, "mean_difference": 0.18, "mean_absolute_difference_as_percent_of_the_mean_size": 17.0, "mean_absolute_difference_in_changes_between_members_as_percent_of_their_mean_size": null}}}, {"quantity": "the largest rise on the whole way from the reactants to the products, any desorption included, in eV", "methods_and_checks": ["Plane-wave PAW DFT on slabs in VASP 6.6.1, with no zero-point terms. A learned potential proposed the structures, r²SCAN+rVV10 converged them, and any other method is a single point on those. Where 17 saddles from the same search were set against experiments, mostly for small molecules on silicon and metals, r²SCAN+rVV10's energy from the gas was off by 0.38 eV on average (70% of their mean size), and too low in 16. Against seven measured activation energies of eliminations from silanes, halodisilanes and germanes in the gas, r²SCAN+rVV10 with zero-point terms was off by 0.18 eV on average (8%), and missed our mark on the changes between like reactions (0.28 eV off, or about 100% of their mean size). On those molecules ωB97M-V (7%) and CCSD(T) (5%) met our marks. The highest step of one atom's removal didn't predict the measured activation energies of eight whole etches of Si and SiO₂, and missed our mark. Three of those, all by halogens or their atoms, had a stage for which no path to a stable product was found, and the other five were off by 0.8 eV on average (about 80%). These checks, and any counts of repeated searches, are from calculations in our DFT code, another code. The quickest 26 of 28 steps that were searched afresh in both codes had the same sort of outcome, though in one a search found only a part of the path. Their r²SCAN+rVV10 barriers and other energies differed by a mean 0.018 eV (under 2%), and by at most 0.05 eV but for two reaction energies (0.13 and 0.28 eV), whose searches probably found different products. The other 2 weren't compared. RPBE has no dispersion term, so can put a state that dispersion binds, as it does a large adsorbed molecule, far too high. The methods' agreement is therefore also counted without it. A value “on a cluster” is a hybrid's on the slab, corrected to the named method on a cluster that is cut from it, and so isn't independent of that hybrid's."], "members": [{"member": "H₂O", "note": "Earlier steps pressed their atoms into a tight place, and the value includes the relief of any strain there.", "r²SCAN+rVV10": 1.05, "HSE06-D3(BJ)": 1.17, "rev-vdW-DF2": 0.98, "RPBE": 0.82, "ωB97M-V on a cluster": 1.23}, {"member": "none", "note": "Earlier steps pressed their atoms into a tight place, and the value includes the relief of any strain there.", "r²SCAN+rVV10": 1.07, "HSE06-D3(BJ)": 1.16, "rev-vdW-DF2": 0.93, "RPBE": 0.92, "ωB97M-V on a cluster": 1.25}], "agreement": {"margin": 0.03, "all methods but RPBE and ωB97M-V on a cluster": {"on_each_member's_sign": {"agree": 2, "disagree": 0}, "on_each_pair's_order": {"agree": 0, "disagree": 0, "too_close_to_tell": 1}}, "all methods": {"on_each_member's_sign": {"agree": 2, "disagree": 0}, "on_each_pair's_order": {"agree": 0, "disagree": 1}}, "HSE06-D3(BJ) against r²SCAN+rVV10": {"on_each_member's_sign": {"agree": 2, "disagree": 0}, "on_each_pair's_order": {"agree": 0, "disagree": 0, "too_close_to_tell": 1}, "mean_difference": 0.105, "mean_absolute_difference_as_percent_of_the_mean_size": 9.9, "mean_absolute_difference_in_changes_between_members_as_percent_of_their_mean_size": null}, "rev-vdW-DF2 against r²SCAN+rVV10": {"on_each_member's_sign": {"agree": 2, "disagree": 0}, "on_each_pair's_order": {"agree": 0, "disagree": 0, "too_close_to_tell": 1}, "mean_difference": -0.105, "mean_absolute_difference_as_percent_of_the_mean_size": 9.9, "mean_absolute_difference_in_changes_between_members_as_percent_of_their_mean_size": null}, "RPBE against r²SCAN+rVV10": {"on_each_member's_sign": {"agree": 2, "disagree": 0}, "on_each_pair's_order": {"agree": 0, "disagree": 0, "too_close_to_tell": 1}, "mean_difference": -0.19, "mean_absolute_difference_as_percent_of_the_mean_size": 17.9, "mean_absolute_difference_in_changes_between_members_as_percent_of_their_mean_size": null}, "ωB97M-V on a cluster against r²SCAN+rVV10": {"on_each_member's_sign": {"agree": 2, "disagree": 0}, "on_each_pair's_order": {"agree": 0, "disagree": 0, "too_close_to_tell": 1}, "mean_difference": 0.18, "mean_absolute_difference_as_percent_of_the_mean_size": 17.0, "mean_absolute_difference_in_changes_between_members_as_percent_of_their_mean_size": null}}}, {"quantity": "the saddle's energy from the gas, in eV", "methods_and_checks": ["Plane-wave PAW DFT on slabs in VASP 6.6.1, with no zero-point terms. A learned potential proposed the structures, r²SCAN+rVV10 converged them, and any other method is a single point on those. Where 17 saddles from the same search were set against experiments, mostly for small molecules on silicon and metals, r²SCAN+rVV10's energy from the gas was off by 0.38 eV on average (70% of their mean size), and too low in 16. Against seven measured activation energies of eliminations from silanes, halodisilanes and germanes in the gas, r²SCAN+rVV10 with zero-point terms was off by 0.18 eV on average (8%), and missed our mark on the changes between like reactions (0.28 eV off, or about 100% of their mean size). On those molecules ωB97M-V (7%) and CCSD(T) (5%) met our marks. The highest step of one atom's removal didn't predict the measured activation energies of eight whole etches of Si and SiO₂, and missed our mark. Three of those, all by halogens or their atoms, had a stage for which no path to a stable product was found, and the other five were off by 0.8 eV on average (about 80%). These checks, and any counts of repeated searches, are from calculations in our DFT code, another code. The quickest 26 of 28 steps that were searched afresh in both codes had the same sort of outcome, though in one a search found only a part of the path. Their r²SCAN+rVV10 barriers and other energies differed by a mean 0.018 eV (under 2%), and by at most 0.05 eV but for two reaction energies (0.13 and 0.28 eV), whose searches probably found different products. The other 2 weren't compared. RPBE has no dispersion term, so can put a state that dispersion binds, as it does a large adsorbed molecule, far too high. The methods' agreement is therefore also counted without it. A value “on a cluster” is a hybrid's on the slab, corrected to the named method on a cluster that is cut from it, and so isn't independent of that hybrid's."], "members": [{"member": "H₂O", "note": "Earlier steps pressed their atoms into a tight place, and the value includes the relief of any strain there.", "r²SCAN+rVV10": 0.0, "HSE06-D3(BJ)": 0.21, "rev-vdW-DF2": -0.03, "RPBE": 0.4, "ωB97M-V on a cluster": 0.26}, {"member": "none", "note": "Earlier steps pressed their atoms into a tight place, and the value includes the relief of any strain there.", "r²SCAN+rVV10": 0.59, "HSE06-D3(BJ)": 0.7, "rev-vdW-DF2": 0.48, "RPBE": 0.75, "ωB97M-V on a cluster": 0.81}], "agreement": {"margin": 0.03, "all methods but RPBE and ωB97M-V on a cluster": {"on_each_member's_sign": {"agree": 1, "disagree": 0, "too_close_to_tell": 1}, "on_each_pair's_order": {"agree": 1, "disagree": 0}}, "all methods": {"on_each_member's_sign": {"agree": 1, "disagree": 0, "too_close_to_tell": 1}, "on_each_pair's_order": {"agree": 1, "disagree": 0}}, "HSE06-D3(BJ) against r²SCAN+rVV10": {"on_each_member's_sign": {"agree": 1, "disagree": 0, "too_close_to_tell": 1}, "on_each_pair's_order": {"agree": 1, "disagree": 0}, "mean_difference": 0.16, "mean_absolute_difference_as_percent_of_the_mean_size": 54.2, "mean_absolute_difference_in_changes_between_members_as_percent_of_their_mean_size": 16.9}, "rev-vdW-DF2 against r²SCAN+rVV10": {"on_each_member's_sign": {"agree": 1, "disagree": 0, "too_close_to_tell": 1}, "on_each_pair's_order": {"agree": 1, "disagree": 0}, "mean_difference": -0.07, "mean_absolute_difference_as_percent_of_the_mean_size": 23.7, "mean_absolute_difference_in_changes_between_members_as_percent_of_their_mean_size": 13.6}, "RPBE against r²SCAN+rVV10": {"on_each_member's_sign": {"agree": 1, "disagree": 0, "too_close_to_tell": 1}, "on_each_pair's_order": {"agree": 1, "disagree": 0}, "mean_difference": 0.28, "mean_absolute_difference_as_percent_of_the_mean_size": 94.9, "mean_absolute_difference_in_changes_between_members_as_percent_of_their_mean_size": 40.7}, "ωB97M-V on a cluster against r²SCAN+rVV10": {"on_each_member's_sign": {"agree": 1, "disagree": 0, "too_close_to_tell": 1}, "on_each_pair's_order": {"agree": 1, "disagree": 0}, "mean_difference": 0.24, "mean_absolute_difference_as_percent_of_the_mean_size": 81.4, "mean_absolute_difference_in_changes_between_members_as_percent_of_their_mean_size": 6.8}}}, {"quantity": "the adsorption energy, in eV", "methods_and_checks": ["Plane-wave PAW DFT on slabs in VASP 6.6.1, with no zero-point terms. A learned potential proposed the structures, r²SCAN+rVV10 converged them, and any other method is a single point on those. Where 17 saddles from the same search were set against experiments, mostly for small molecules on silicon and metals, r²SCAN+rVV10's energy from the gas was off by 0.38 eV on average (70% of their mean size), and too low in 16. Against seven measured activation energies of eliminations from silanes, halodisilanes and germanes in the gas, r²SCAN+rVV10 with zero-point terms was off by 0.18 eV on average (8%), and missed our mark on the changes between like reactions (0.28 eV off, or about 100% of their mean size). On those molecules ωB97M-V (7%) and CCSD(T) (5%) met our marks. The highest step of one atom's removal didn't predict the measured activation energies of eight whole etches of Si and SiO₂, and missed our mark. Three of those, all by halogens or their atoms, had a stage for which no path to a stable product was found, and the other five were off by 0.8 eV on average (about 80%). These checks, and any counts of repeated searches, are from calculations in our DFT code, another code. The quickest 26 of 28 steps that were searched afresh in both codes had the same sort of outcome, though in one a search found only a part of the path. Their r²SCAN+rVV10 barriers and other energies differed by a mean 0.018 eV (under 2%), and by at most 0.05 eV but for two reaction energies (0.13 and 0.28 eV), whose searches probably found different products. The other 2 weren't compared. RPBE has no dispersion term, so can put a state that dispersion binds, as it does a large adsorbed molecule, far too high. The methods' agreement is therefore also counted without it. A value “on a cluster” is a hybrid's on the slab, corrected to the named method on a cluster that is cut from it, and so isn't independent of that hybrid's."], "members": [{"member": "H₂O", "note": "Earlier steps pressed their atoms into a tight place, and the value includes the relief of any strain there.", "r²SCAN+rVV10": -1.05, "HSE06-D3(BJ)": -0.96, "rev-vdW-DF2": -1.01, "RPBE": -0.42, "ωB97M-V on a cluster": -0.97}, {"member": "none", "note": "Earlier steps pressed their atoms into a tight place, and the value includes the relief of any strain there.", "r²SCAN+rVV10": -0.48, "HSE06-D3(BJ)": -0.45, "rev-vdW-DF2": -0.45, "RPBE": -0.16, "ωB97M-V on a cluster": -0.44}], "agreement": {"margin": 0.03, "all methods but RPBE and ωB97M-V on a cluster": {"on_each_member's_sign": {"agree": 2, "disagree": 0}, "on_each_pair's_order": {"agree": 1, "disagree": 0}}, "all methods": {"on_each_member's_sign": {"agree": 2, "disagree": 0}, "on_each_pair's_order": {"agree": 1, "disagree": 0}}, "HSE06-D3(BJ) against r²SCAN+rVV10": {"on_each_member's_sign": {"agree": 2, "disagree": 0}, "on_each_pair's_order": {"agree": 1, "disagree": 0}, "mean_difference": 0.06, "mean_absolute_difference_as_percent_of_the_mean_size": 7.8, "mean_absolute_difference_in_changes_between_members_as_percent_of_their_mean_size": 10.5}, "rev-vdW-DF2 against r²SCAN+rVV10": {"on_each_member's_sign": {"agree": 2, "disagree": 0}, "on_each_pair's_order": {"agree": 1, "disagree": 0}, "mean_difference": 0.035, "mean_absolute_difference_as_percent_of_the_mean_size": 4.6, "mean_absolute_difference_in_changes_between_members_as_percent_of_their_mean_size": 1.8}, "RPBE against r²SCAN+rVV10": {"on_each_member's_sign": {"agree": 2, "disagree": 0}, "on_each_pair's_order": {"agree": 1, "disagree": 0}, "mean_difference": 0.475, "mean_absolute_difference_as_percent_of_the_mean_size": 62.1, "mean_absolute_difference_in_changes_between_members_as_percent_of_their_mean_size": 54.4}, "ωB97M-V on a cluster against r²SCAN+rVV10": {"on_each_member's_sign": {"agree": 2, "disagree": 0}, "on_each_pair's_order": {"agree": 1, "disagree": 0}, "mean_difference": 0.06, "mean_absolute_difference_as_percent_of_the_mean_size": 7.8, "mean_absolute_difference_in_changes_between_members_as_percent_of_their_mean_size": 7.0}}}, {"quantity": "the reaction energy, in eV", "methods_and_checks": ["Plane-wave PAW DFT on slabs in VASP 6.6.1, with no zero-point terms. A learned potential proposed the structures, r²SCAN+rVV10 converged them, and any other method is a single point on those. Where 17 saddles from the same search were set against experiments, mostly for small molecules on silicon and metals, r²SCAN+rVV10's energy from the gas was off by 0.38 eV on average (70% of their mean size), and too low in 16. Against seven measured activation energies of eliminations from silanes, halodisilanes and germanes in the gas, r²SCAN+rVV10 with zero-point terms was off by 0.18 eV on average (8%), and missed our mark on the changes between like reactions (0.28 eV off, or about 100% of their mean size). On those molecules ωB97M-V (7%) and CCSD(T) (5%) met our marks. The highest step of one atom's removal didn't predict the measured activation energies of eight whole etches of Si and SiO₂, and missed our mark. Three of those, all by halogens or their atoms, had a stage for which no path to a stable product was found, and the other five were off by 0.8 eV on average (about 80%). These checks, and any counts of repeated searches, are from calculations in our DFT code, another code. The quickest 26 of 28 steps that were searched afresh in both codes had the same sort of outcome, though in one a search found only a part of the path. Their r²SCAN+rVV10 barriers and other energies differed by a mean 0.018 eV (under 2%), and by at most 0.05 eV but for two reaction energies (0.13 and 0.28 eV), whose searches probably found different products. The other 2 weren't compared. RPBE has no dispersion term, so can put a state that dispersion binds, as it does a large adsorbed molecule, far too high. The methods' agreement is therefore also counted without it. A value “on a cluster” is a hybrid's on the slab, corrected to the named method on a cluster that is cut from it, and so isn't independent of that hybrid's. A relay comes back unchanged, so it can't change this energy. Any differences here only show which forms of the surface and the product each case's search found."], "members": [{"member": "H₂O", "note": "Earlier steps pressed their atoms into a tight place, and the value includes the relief of any strain there.", "r²SCAN+rVV10": -0.41, "HSE06-D3(BJ)": -0.28, "rev-vdW-DF2": -0.36, "RPBE": -0.44, "ωB97M-V on a cluster": -0.45}, {"member": "none", "note": "Earlier steps pressed their atoms into a tight place, and the value includes the relief of any strain there.", "r²SCAN+rVV10": -0.39, "HSE06-D3(BJ)": -0.26, "rev-vdW-DF2": -0.35, "RPBE": -0.41, "ωB97M-V on a cluster": -0.45}], "agreement": {"margin": 0.03, "all methods but RPBE and ωB97M-V on a cluster": {"on_each_member's_sign": {"agree": 2, "disagree": 0}, "on_each_pair's_order": {"agree": 0, "disagree": 0, "too_close_to_tell": 1}}, "all methods": {"on_each_member's_sign": {"agree": 2, "disagree": 0}, "on_each_pair's_order": {"agree": 0, "disagree": 0, "too_close_to_tell": 1}}, "HSE06-D3(BJ) against r²SCAN+rVV10": {"on_each_member's_sign": {"agree": 2, "disagree": 0}, "on_each_pair's_order": {"agree": 0, "disagree": 0, "too_close_to_tell": 1}, "mean_difference": 0.13, "mean_absolute_difference_as_percent_of_the_mean_size": 32.5, "mean_absolute_difference_in_changes_between_members_as_percent_of_their_mean_size": null}, "rev-vdW-DF2 against r²SCAN+rVV10": {"on_each_member's_sign": {"agree": 2, "disagree": 0}, "on_each_pair's_order": {"agree": 0, "disagree": 0, "too_close_to_tell": 1}, "mean_difference": 0.045, "mean_absolute_difference_as_percent_of_the_mean_size": 11.3, "mean_absolute_difference_in_changes_between_members_as_percent_of_their_mean_size": null}, "RPBE against r²SCAN+rVV10": {"on_each_member's_sign": {"agree": 2, "disagree": 0}, "on_each_pair's_order": {"agree": 0, "disagree": 0, "too_close_to_tell": 1}, "mean_difference": -0.025, "mean_absolute_difference_as_percent_of_the_mean_size": 6.2, "mean_absolute_difference_in_changes_between_members_as_percent_of_their_mean_size": null}, "ωB97M-V on a cluster against r²SCAN+rVV10": {"on_each_member's_sign": {"agree": 2, "disagree": 0}, "on_each_pair's_order": {"agree": 0, "disagree": 0, "too_close_to_tell": 1}, "mean_difference": -0.05, "mean_absolute_difference_as_percent_of_the_mean_size": 12.5, "mean_absolute_difference_in_changes_between_members_as_percent_of_their_mean_size": null}}}]}